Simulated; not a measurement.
{"formula": "Sr2IrSn6", "space_group": "Amm2", "property": "optical response and colour of a metal", "method": {"name": "r²SCAN", "program": "dft", "known_error": "In our tests on 21 metals, its reflectance near 633 nm missed the measured one by 4 percentage points in the median, but by 19 to 28 in copper, TiN and AuAl₂, and in an earlier test by 38 in VN."}, "notes": ["The spectrum is that of independent particles, without local fields or spin–orbit coupling. The free electrons' damping isn't calculated, but taken as 0.1 eV. The transitions between bands are smeared by 0.1 eV, and their lifetimes, which would smooth peaks and dips, are left out.", "A reflectance is a flat surface's at normal incidence, and the colour is that of its mirror reflection in daylight. They and ε are means over polarisations. The film is free-standing and has that mean ε, and the sunlight is AM1.5G. The sphere is far smaller than the wavelength, and a value for a range is a mean over photon energy.", "The lowest plasmon is taken as the first energy at which ε₁ rises through zero with an ε₂ under 2, or under 5 if that zero is sharp. The strongest peak of energy loss can lie far higher. Over 8 eV ε₁ often grazes zero, so the plasmon can be many eV wide, and another zero could have counted. Its energy hasn't been tested against measurement.", "The remaining notes are on the crystal's structure and ground state.", "r²SCAN puts grey tin, the reference for Sn, about 0.1 eV per atom too far below white tin, the metal (against the real difference in Mehl et al., arXiv:2010.07168). So a metal's formation energy can be about 0.1 eV too high for each Sn atom, as our fit to measured intermetallics also finds, with a wide scatter. That changes its energy above the hull only where elemental Sn is a competing phase."], "values": {"unscreened_plasma_energy_of_free_electrons_eV": 4.05, "least_unscreened_plasma_energy_over_polarisations_eV": 1.72, "polarisation_of_plasmon_and_onset": "along a", "lowest_plasmon_eV": 12.48, "interband_onset_eV": null, "reflectance_percent": {"450 nm": 45, "550 nm": 49, "633 nm": 54, "650 nm": 55}, "permittivity_at_633_nm": {"ε1": -1.2, "ε2": 14}, "interband_ε2": {"0.5 eV": 43, "0.75 eV": 39, "1 eV": 32, "1.25 eV": 22, "1.5 eV": 17, "2 eV": 14, "3 eV": 11, "5 eV": 7.4}, "plasmonic_quality_−ε1/ε2_at_633_nm": 0.08, "colour_CIELAB": {"L*": 76, "a*": 2, "b*": 4, "C*": 5}, "sunlight_absorbed_by_an_opaque_piece_percent": 42, "daylight_through_a_10_nm_film_percent": 32, "width_of_hyperbolic_range_eV": 0.0, "absorption_of_a_small_sphere_in_water_um2_per_um3": {"400 to 700 nm": 21, "700 to 1350 nm": 5.8}, "mean_interband_ε2_from_800_to_2500_nm": 30}, "structure": {"cell": {"a": 4.601, "b": 4.455, "c": 25.355}, "sites": [["Sr", "2a", 0, 0, 0], ["Sr", "2a", 0, 0, 0.3305], ["Ir", "2b", 0.5, 0, 0.5534], ["Sn", "2a", 0, 0, 0.6082], ["Sn", "2a", 0, 0, 0.7216], ["Sn", "2b", 0.5, 0, 0.1102], ["Sn", "2b", 0.5, 0, 0.2242], ["Sn", "2b", 0.5, 0, 0.4511], ["Sn", "2b", 0.5, 0, 0.8815]], "relaxed_in": "r²SCAN", "starting_structure": "a calculated one from the Alexandria database"}, "ground_state": {"method": "r²SCAN", "program": "dft", "energy_above_hull_meV_per_atom": 97, "magnetic_order": "none"}, "notes_on_the_results": {"notes": ["The free electrons' plasma energy is 4.05 eV (4.9 along a, 4.8 along b and 1.7 along c). The plasmon is given for light polarised along a, where the crystal conducts best. That polarisation's ε₁ first rises through zero at 2.73 eV, but with an ε₂ of 7.4 that is too damped to count as a plasmon. The lowest zero that is sharp, or has little loss, is the plasmon at 12.48 eV.", "For light polarised along a, the ε₂ of the transitions between bands is already over 1 at 0.3 eV, the lowest energy that is looked at, so no onset is given. A clear window, in which it stays under 1 just above the plasmon, is looked for only where the plasmon lies under 5 eV.", "At 633 nm, by axis, ε is −5.4 + 8.3i along a, −4.0 + 12i along b and 5.9 + 22i along c. Depending on the polarisation, it reflects 57% along a, 54% along b and 52% along c, a contrast of 5 points.", "The absorption of a small sphere of it in water has no strong, clear peak between 0.5 and 5 eV, but rises to 70 μm² per μm³ by 5 eV. The sphere's plasmon needs ε₁ near −3.5 and a small ε₂.", "From 0.3 eV, the lowest energy that is looked at, to 4.41 eV, ε₁ is negative for one polarisation and positive for another. But to count as hyperbolic it has to be larger in size than ε₂ in both, and no such range is 0.05 eV wide. Within that stretch it comes nearest at 0.60 eV, where ε is −59 + 50i along a, −41 + 59i along b and 24 + 26i along c."]}, "run_times": {"this_property": ["r²SCAN single point with independent-particle optics (9 atoms, 240 k-points, 149 bands, k·p interpolation between the k-points): 5.5 min on 4 vCPUs (Intel Xeon)."]}}